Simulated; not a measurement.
{"title": "On amorphous AlOF, one Al atom takes 2 hfac in exchange for the surface's halide", "sort": "ligand exchange", "process": "A model of a step in thermal atomic layer etching. Materials and reagents are varied systematically, so this pair needn't be a known or workable etch.", "surface": "amorphous AlOF. The reacting atom is one of the top Al atoms, chosen for its bonds to F. As prepared it has 4 F and 2 O as neighbours, of which 1 F is terminal. But the starting surface here is a rebuilt form that a search found, 0.21 eV below the prepared one in r²SCAN+rVV10, in which the Al atom has 4 F and 2 O as neighbours. An O and an F have also traded sites about 5 Å from that atom, which gives 0.05 eV of that gain.", "notation": "Each energy is that of its equation's right side less the left, so it's negative where energy is released. What isn't in square brackets is a gas. hfac is hexafluoroacetylacetonate.", "series": [{"series": "On fluorides and fluorinated surfaces, a metal atom takes 2 hfac in exchange for the surface's halide", "what_changes": "the surface", "here": "amorphous AlOF"}, {"series": "On amorphous AlOF, one Al atom takes 2 of an anionic ligand in exchange for the surface's halide", "what_changes": "the ligand", "here": "hfac"}, {"series": "On amorphous AlOF, one Al atom takes one hfac after another", "what_changes": "their number", "here": 2}], "method": {"slab": "The slab is the lowest of 16 melts that were quenched within about 25 ps by the learned potential PET-MAD with D3(BJ). Both its sides were relaxed in r²SCAN+rVV10 before its lowest atoms were held. For this record DFT relaxed all but the 50 held atoms of the slab's 108 (Al₃₆O₃₆F₃₆), in a periodic cell of 11.80 by 11.80 Å at 90° (1.39 nm²) that is 30 Å high.", "dft": "Plane-wave PAW DFT in our DFT code, with a cutoff of 570 eV (around which the plane waves fade out), the Γ point alone, Gaussian smearing of 0.02 eV and a dipole correction. Each gas is one molecule in a box, at the same cutoff. Structures were converged on r²SCAN+rVV10's own forces, to 0.03 eV/Å unless a doubt says otherwise, by our optimiser, in which a learned potential only chooses the next point. Each energy is then a single point with a search for lower electronic states, magnetic ones included. The values in HSE06-D3(BJ), rev-vdW-DF2, RPBE and ωB97M-V are such single points on r²SCAN+rVV10's structures, and not those methods' own minima or saddles. RPBE has no dispersion term, so can put a state that dispersion binds, as it does a large adsorbed molecule, far too high.", "search": "Each changed surface was searched with the potential PET-MAD-S 1.6, learned from r²SCAN without spin, with D3(BJ) added, in 432 to 672 relaxations from random starts, short hot dynamics, ligands placed anew and hops of anions. Only forms in which every ligand is whole and bonded to the reacting atom, and no other metal atom has moved by over 1.6 Å, were counted. Those counts include a deeper search, from new starts and with more moves of anions, for the starting surface, the surface with 1 hfac on its Al atom and 1 F fewer, the surface with 2 hfac on its Al atom and 2 F fewer and the surface without its Al atom and 3 F. The prepared surface stays the start unless DFT puts another form over 0.1 eV lower. A further search began from a form of the state before that DFT had relaxed. The vacancy was also searched without the limit on moves. More starts were then made from these states' forms and their relatives' (with other ligands, or more or fewer, on this slab or a like one), and most were first relaxed and ranked with a second learned potential. Such a start led DFT to the given form of [the starting surface], [the surface without its Al atom and 3 F] and [the surface without its Al atom and 3 F, with its other metal atoms free to change sites]. This record's counts and times leave out that ranking, and the starts that weren't kept. Molecules' shapes and spins were searched with the learned potential OrbMol-v2. DFT relaxed the lowest one or few of each, and its own lowest is given. A lower form may exist."}, "known_errors": ["This sort missed our check against the temperatures at which chlorosilanes and TiCl₄ begin to etch fluoride powders, which tests only an order. Over 17 cases, the energy of an atom's whole removal from one flat face in r²SCAN+rVV10 put 28 of 38 like pairs (74%) in the measured order, where the mark was 75% and chance gives 50%. Those cases rest on seven slabs, and no other ligand or sort of surface was tested.", "A search with twice the effort and another seed led DFT to a form of one of the changed surfaces over 0.1 eV lower in 11 of 46 repeated cases (by up to 1.33 eV). Those repeats were made without any deeper search. On halides, slabs with 1.5 to 2.1 times the atoms changed 12 cases' energies by 0.076 eV on average (2.1% of their mean size), and by at most 0.22. VASP, on the same structures and where it found the same total moments, changed 26 cases' energies by 0.035 eV on average (1.3% of their mean size), and by at most 0.18. A finer k-mesh changed 24 cases' energies by 0.007 eV on average (0.2% of their mean size), and by at most 0.08.", "With two or more ligands on the atom, one search alone can miss a far lower form. ", "Molecules and crystals passed our check of the changes between like cases, against measured or tabulated enthalpies, which include the vibrations that these energies lack. r²SCAN+rVV10's mean errors, with their shares of the enthalpies' mean size, were 0.17 eV (5%) for 19 sublimations of halides, 0.10 eV (9%) for 13 gaseous dimers and adducts, 0.31 eV (33%) for 9 gas reactions that each exchange two to four F for Cl (half of it from InF₃ alone) and 0.33 eV (35%) for 4 reactions that form gaseous acetylacetonates. In the first two groups its values mostly lie above the enthalpies. On r²SCAN+rVV10's structures the four shares were 4, 8, 50 and 52% in HSE06-D3(BJ); 11, 10, 39 and 46% in rev-vdW-DF2; 43, 42, 41 and 53% in RPBE; 4, 5, 35 and 24% in ωB97M-V.", "Energies are electronic ones, extrapolated to no smearing, with no zero-point, thermal or entropy terms and no spin–orbit coupling. They hold for this slab and coverage, and the slab's size wasn't varied for this case.", "These are differences between minima. No barrier was calculated, nor any decomposition of the ligands, and each gas is the one written molecule, though some would condense or form larger ones."], "doubts": ["An amorphous surface has many unlike sites, and this is one site of one small model."], "values": [{"quantity": "energy to take up the last ligand from its acid", "definition": "[the surface with 1 hfac on its Al atom and 1 F fewer] + Hhfac → [the surface with 2 hfac on its Al atom and 2 F fewer] + HF", "eV": {"r²SCAN+rVV10": 0.6, "HSE06-D3(BJ)": 0.66, "RPBE": 1.7, "ωB97M-V": 0.5}}, {"quantity": "energy for the atom to leave with its ligands", "definition": "[the surface with 2 hfac on its Al atom and 2 F fewer] → [the surface without its Al atom and 3 F] + AlF(hfac)₂", "eV": {"r²SCAN+rVV10": 4.2, "HSE06-D3(BJ)": 3.73, "rev-vdW-DF2": 3.15, "RPBE": -0.13, "ωB97M-V": 4.15}, "agreement": "The 4 methods with dispersion agree on the sign, and span 1.05 eV, or 25% of r²SCAN+rVV10's value. RPBE, without dispersion, has the opposite sign to r²SCAN+rVV10."}, {"quantity": "energy for the atom to leave as its plain halide", "definition": "[the starting surface] → [the surface without its Al atom and 3 F] + AlF₃", "eV": {"r²SCAN+rVV10": 5.57, "HSE06-D3(BJ)": 5.24, "rev-vdW-DF2": 4.59, "RPBE": 2.79, "ωB97M-V": 5.41}, "agreement": "The 4 methods with dispersion agree on the sign, and span 0.98 eV, or 18% of r²SCAN+rVV10's value. RPBE, without dispersion, has the same sign as r²SCAN+rVV10."}, {"quantity": "energy of the whole removal from this site", "definition": "[the starting surface] + 2 Hhfac → [the surface without its Al atom and 3 F] + AlF(hfac)₂ + 2 HF", "eV": {"r²SCAN+rVV10": 4.5, "HSE06-D3(BJ)": 4.2, "rev-vdW-DF2": 3.76, "RPBE": 2.33, "ωB97M-V": 4.33}, "agreement": "The 4 methods with dispersion agree on the sign, and span 0.74 eV, or 16% of r²SCAN+rVV10's value. RPBE, without dispersion, has the same sign as r²SCAN+rVV10."}, {"quantity": "energy of the vacancy's healing", "definition": "[the surface without its Al atom and 3 F] → [the surface without its Al atom and 3 F, with its other metal atoms free to change sites]", "eV": {"HSE06-D3(BJ)": -0.72, "rev-vdW-DF2": -0.57, "RPBE": -0.14, "ωB97M-V": -0.73}}], "notes": ["In the search for the surface with 1 hfac on its Al atom and 1 F fewer, the learned potential met a form 0.27 eV below its own lowest, in which a ligand was no longer bonded to the reacting atom, and which DFT didn't calculate. That form was passed over, so the state may be metastable.", "With 1 hfac, 1 of the surface's own O has changed site. That state's energy includes this, on which the methods can differ much.", "In the search for the surface with 2 hfac on its Al atom and 2 F fewer, DFT met a form 0.24 eV lower in which a ligand was no longer bonded to the reacting atom. That form was passed over, so the state may be metastable.", "With 2 hfac, 1 of the surface's own O has changed site. That state's energy includes this, on which the methods can differ much.", "With 2 hfac, a ligand is mainly bonded to a neighbouring Al atom.", "Around the vacancy, 1 of the surface's own O has changed site. That state's energy includes this, on which the methods can differ much.", "The energies of leaving and removal are to the vacancy at the atom's own site. Adding the energy of healing gives them once its neighbours have moved."], "states": {"about": "All of these are r²SCAN+rVV10's, unless a key names another method. An atom's number is its place in the cell, and a bonded neighbour is any atom within about 1.3 times the sum of the covalent radii. A slab's gap and edges are those of the whole thin slab at its k-points, surface states and underside included, so they aren't the material's own. Where a molecule has no bound empty level, its LUMO is a state of its box. The dipole is the whole cell's, and is positive where its positive end is on top. Numbers differ from state to state. Positions are those of the reacting atom, its ligands and their bonded neighbours, or of the atoms around a vacancy, with the vacuum along +z.", "each": [{"state": "the starting surface", "formula": "Al₃₆O₃₆F₃₆", "other_starts_relaxed_by_dft_lie_higher_by_eV": [0.05, 0.17, 0.21], "bonded_neighbours_Å": {"Al1": "F51 1.67, F59 1.93, F38 1.97, F57 2.10, O92 1.83, O83 1.92"}, "bonds_that_tie_it_to_the_surface_Å": {"Al1": [1.83, 1.92, 1.93, 1.97, 2.1]}, "bader_charges_e": {"Al1": 2.63}, "gap_eV": {"r²SCAN+rVV10": 4.72, "HSE06-D3(BJ)": 5.81}, "band_edges_from_the_vacuum_eV": {"r²SCAN+rVV10": {"highest_filled": -8.17, "lowest_empty": -3.46}, "HSE06-D3(BJ)": {"highest_filled": -9.03, "lowest_empty": -3.23}}, "dipole_e_Å": -0.18, "positions_Å": "Al1 8.30 4.44 13.32; F38 10.25 4.76 13.24; F51 8.59 3.05 14.20; F57 8.59 6.01 14.68; F59 6.50 4.71 13.95; O83 7.48 3.70 11.75; O92 8.21 5.95 12.31"}, {"state": "the surface with 1 hfac on its Al atom and 1 F fewer", "formula": "Al₃₆C₅HO₃₈F₄₁", "other_starts_relaxed_by_dft_lie_higher_by_eV": [0.02, 0.46, 0.49, 0.5, 0.51, 0.56, 0.57], "bonded_neighbours_Å": {"Al1": "O91 1.77, O120 1.83, O82 1.85, O108 2.17, F58 1.89, F51 1.98"}, "bonds_that_tie_it_to_the_surface_Å": {"Al1": [1.77, 1.85, 1.89, 1.98]}, "ligands'_bonds_to_metal_atoms_Å": ["hfac: O108–Al1 2.17, O108–Al3 1.91, O120–Al1 1.83"], "rise_from_its_starting_place_Å": -0.05, "bader_charges_e": {"Al1": 2.62, "O108": -1.38, "O120": -1.31, "sum over the ligands": -0.89}, "gap_eV": {"r²SCAN+rVV10": 2.14, "HSE06-D3(BJ)": 3.32}, "dipole_e_Å": 0.25}, {"state": "the surface with 2 hfac on its Al atom and 2 F fewer", "formula": "Al₃₆C₁₀H₂O₄₀F₄₆", "other_starts_relaxed_by_dft_lie_higher_by_eV": [0.93, 1.27, 1.45, 1.45, 1.48], "bonded_neighbours_Å": {"Al1": "O90 1.78, O81 1.82, O133 1.84, F57 1.84, F51 1.88"}, "bonds_that_tie_it_to_the_surface_Å": {"Al1": [1.78, 1.82, 1.84, 1.88]}, "ligands'_bonds_to_metal_atoms_Å": ["hfac: O107–Al21 1.99, O119–Al1 2.55, O119–Al3 1.84", "hfac: O121–Al30 1.79, O133–Al1 1.84"], "rise_from_its_starting_place_Å": -0.15, "bader_charges_e": {"Al1": 2.62, "O107": -1.26, "O119": -1.39, "O121": -1.34, "O133": -1.35, "sum over the ligands": -1.78}, "gap_eV": {"r²SCAN+rVV10": 2.0, "HSE06-D3(BJ)": 3.17}, "band_edges_from_the_vacuum_eV": {"r²SCAN+rVV10": {"highest_filled": -7.22, "lowest_empty": -5.21}, "HSE06-D3(BJ)": {"highest_filled": -8.05, "lowest_empty": -4.88}}, "dipole_e_Å": 0.56, "positions_Å": "Al1 8.34 4.40 13.17; Al3 8.02 7.43 13.52; Al21 5.43 5.92 13.65; Al30 7.32 0.41 14.10; F51 10.20 4.66 13.09; F57 6.64 4.59 13.85; O81 7.58 3.66 11.70; O90 8.24 5.98 12.35; O107 5.43 5.76 15.63; C108 6.01 6.00 16.69; C109 5.17 5.78 17.97; F110 5.27 6.80 18.82; F111 3.90 5.57 17.68; F112 5.65 4.68 18.59; C113 7.35 6.44 16.96; C114 8.41 6.64 16.12; C115 9.63 7.36 16.73; F116 9.26 8.48 17.36; F117 10.52 7.67 15.79; F118 10.23 6.57 17.64; O119 8.53 6.30 14.88; H120 7.51 6.75 17.99; O121 7.08 1.26 15.66; C122 7.46 1.82 16.71; C123 6.64 1.42 17.96; F124 5.37 1.78 17.77; F125 7.10 2.03 19.06; F126 6.70 0.11 18.13; C127 8.54 2.68 16.83; C128 9.18 3.21 15.72; C129 10.64 3.69 15.94; F130 10.99 3.61 17.22; F131 11.40 2.84 15.24; F132 10.89 4.93 15.52; O133 8.72 3.22 14.53; H134 8.94 2.89 17.81"}, {"state": "Hhfac", "formula": "C₅H₂O₂F₆", "bonded_neighbours_Å": {"H1": "O14 1.01"}, "bader_charges_e": {"H1": 0.65, "O14": -1.16}}, {"state": "HF", "formula": "HF", "bonded_neighbours_Å": {"H1": "F2 0.92"}, "bader_charges_e": {"H1": 0.72, "F2": -0.72}}, {"state": "the surface without its Al atom and 3 F", "formula": "Al₃₅O₃₆F₃₃", "other_starts_relaxed_by_dft_lie_higher_by_eV": [0.07, 0.2, 0.29, 0.48], "bonded_neighbours_Å": {"F53": "Al2 1.87, Al7 2.02, Al22 2.11", "F55": "Al20 1.65", "O79": "Al6 1.68, Al22 1.73", "F37": "Al30 1.81, Al2 2.04", "Al22": "O79 1.73, O78 1.76, O81 1.82, O70 1.88, F53 2.11", "Al2": "O77 1.79, O100 1.83, O98 1.85, F53 1.87, F37 2.04", "Al30": "O94 1.76, O83 1.76, F37 1.81, F41 1.97, F54 2.11", "Al7": "O77 1.74, O97 1.76, O70 1.77, O83 1.82, F53 2.02"}, "gap_eV": {"r²SCAN+rVV10": 4.29, "HSE06-D3(BJ)": 5.41}, "dipole_e_Å": -0.19, "positions_Å": "Al2 20.20 7.27 13.61; Al7 21.09 7.03 10.95; Al22 18.78 5.18 10.91; Al30 23.31 5.81 12.74; F37 21.96 6.26 13.87; F53 20.14 5.91 12.34; F55 18.23 4.63 14.16; O79 19.24 3.65 11.57"}, {"state": "AlF(hfac)₂", "formula": "AlC₁₀H₂O₄F₁₃", "bonded_neighbours_Å": {"Al1": "F2 1.65, O29 1.83, O3 1.83, O17 1.89, O15 1.89"}, "bader_charges_e": {"Al1": 2.61, "F2": -0.87, "O3": -1.32, "O15": -1.28, "O17": -1.28, "O29": -1.32}, "homo_lumo_gap_eV": {"r²SCAN+rVV10": 3.45, "HSE06-D3(BJ)": 4.32}, "positions_Å": "Al1 11.35 9.92 8.15; F2 12.00 9.76 6.64; O3 10.23 11.32 8.51; C4 8.98 11.44 8.32; C5 8.45 12.84 8.65; F6 8.69 13.12 9.94; F7 9.07 13.75 7.91; F8 7.14 12.94 8.43; C9 8.12 10.45 7.88; C10 8.64 9.18 7.64; C11 7.70 8.03 7.22; F12 6.45 8.46 7.03; F13 8.14 7.48 6.09; F14 7.68 7.09 8.17; O15 9.84 8.84 7.77; H16 7.07 10.66 7.75; O17 12.74 11.03 8.80; C18 13.62 10.76 9.65; C19 14.66 11.88 9.84; F20 15.24 12.18 8.68; F21 15.62 11.53 10.71; F22 14.05 12.97 10.31; C23 13.72 9.58 10.40; C24 12.73 8.63 10.24; C25 12.75 7.35 11.08; F26 13.80 7.31 11.91; F27 11.64 7.28 11.82; F28 12.80 6.27 10.29; O29 11.75 8.68 9.43; H30 14.51 9.44 11.11"}, {"state": "AlF₃", "formula": "AlF₃", "bonded_neighbours_Å": {"Al1": "F4 1.63, F3 1.63, F2 1.63"}, "bader_charges_e": {"Al1": 2.6, "F4": -0.87}}, {"state": "the surface without its Al atom and 3 F, with its other metal atoms free to change sites", "formula": "Al₃₅O₃₆F₃₃", "other_starts_relaxed_by_dft_lie_higher_by_eV": [0.17, 0.2, 0.35, 0.63, 0.95, 1.04], "bonded_neighbours_Å": {"Al34": "F50 1.65, O79 1.75, O88 1.78, O98 1.83", "F50": "Al34 1.65", "O88": "Al34 1.78, Al7 1.92, Al2 2.00, Al22 2.03", "O79": "Al34 1.75, Al6 1.76, Al22 1.91", "Al2": "O77 1.76, O98 1.86, O88 2.00, F54 1.80, F37 1.88", "F37": "Al30 1.85, Al2 1.88", "Al20": "F40 1.66, O81 1.78, O86 1.79, O98 1.84", "Al30": "O83 1.74, O94 1.74, F37 1.85, F41 1.93, F55 2.10"}, "gap_eV": {"r²SCAN+rVV10": 4.68, "HSE06-D3(BJ)": 5.76}, "dipole_e_Å": -0.18}]}, "run_times": ["r²SCAN+rVV10 relaxation in our DFT code, with the learned potential PET-MAD choosing the steps, 32 runs (104 to 134 atoms): 40 to 292 s each on 16 vCPUs (AMD EPYC, AMD EPYC 9755, Intel Xeon, Intel Xeon 6975P-C).", "r²SCAN+rVV10 single point in our DFT code, with a search for lower electronic states, 32 runs (104 to 134 atoms): 45 to 325 s each on 16 vCPUs (AMD EPYC, AMD EPYC 9755, Intel Xeon).", "search for low forms with the learned potential PET-MAD and D3(BJ), 12 runs (104 to 134 atoms): 757 to 4,545 s each on 16 vCPUs (AMD EPYC, Intel Xeon).", "search for low forms with the learned potential PET-MAD and D3(BJ) (108 atoms): 3,454 s on 32 vCPUs (AMD EPYC).", "rev-vdW-DF2 single point in our DFT code, with a search for lower electronic states, 5 runs (104 to 134 atoms): 74 to 98 s each on 16 vCPUs (AMD EPYC 9755, Intel Xeon).", "RPBE single point in our DFT code, with a search for lower electronic states, 5 runs (104 to 134 atoms): 30 to 74 s each on 16 vCPUs (AMD EPYC, AMD EPYC 9755, Intel Xeon).", "HSE06-D3(BJ) single point in our DFT code, with a search for lower electronic states, 3 runs (104 to 108 atoms): 12 to 19 s each on one H100.", "ωB97M-V single point in our DFT code, with a search for lower electronic states, 3 runs (104 to 108 atoms): 28 to 35 s each on one H100.", "HSE06-D3(BJ) single point in our DFT code, with a search for lower electronic states, 2 runs (121 to 134 atoms): 215 to 747 s each on 16 vCPUs (AMD EPYC, Intel Xeon).", "ωB97M-V single point in our DFT code, with a search for lower electronic states, 2 runs (121 to 134 atoms): 851 to 1,111 s each on 16 vCPUs (Intel Xeon).", "search for a molecule's low forms with the learned potential OrbMol-v2, 4 runs (2 to 30 atoms): 16 to 238 s each on 8 vCPUs (AMD EPYC).", "r²SCAN+rVV10 relaxation of a molecule in our DFT code, with the learned potential OrbMol-v2 choosing the steps, 4 runs (2 to 30 atoms): 12 to 60 s each on 16 vCPUs (AMD EPYC).", "r²SCAN+rVV10 single point of a molecule in our DFT code, with a search for lower electronic states, 2 runs (15 to 30 atoms): 29 to 62 s each on 16 vCPUs (AMD EPYC).", "rev-vdW-DF2 single point of a molecule in our DFT code, with a search for lower electronic states, 2 runs (15 to 30 atoms): 20 to 34 s each on 16 vCPUs (AMD EPYC).", "RPBE single point of a molecule in our DFT code, with a search for lower electronic states, 2 runs (15 to 30 atoms): 13 to 21 s each on 16 vCPUs (AMD EPYC).", "HSE06-D3(BJ) single point of a molecule in our DFT code, with a search for lower electronic states (15 atoms): 19 s on one H200.", "ωB97M-V single point of a molecule in our DFT code, with a search for lower electronic states, 2 runs (15 to 30 atoms): 22 to 29 s each on one H200.", "r²SCAN+rVV10 single point of a molecule in our DFT code, with a search for lower electronic states, 2 runs (2 to 4 atoms): 29 to 32 s each on 8 vCPUs (AMD EPYC).", "rev-vdW-DF2 single point of a molecule in our DFT code, with a search for lower electronic states, 2 runs (2 to 4 atoms): 18 s each on 8 vCPUs (AMD EPYC).", "RPBE single point of a molecule in our DFT code, with a search for lower electronic states, 2 runs (2 to 4 atoms): 9 to 10 s each on 8 vCPUs (AMD EPYC).", "HSE06-D3(BJ) single point of a molecule in our DFT code, with a search for lower electronic states, 2 runs (2 to 4 atoms): 19 to 20 s each on 8 vCPUs (AMD EPYC).", "ωB97M-V single point of a molecule in our DFT code, with a search for lower electronic states, 2 runs (2 to 4 atoms): 63 to 66 s each on 8 vCPUs (AMD EPYC).", "HSE06-D3(BJ) single point of a molecule in our DFT code, with a search for lower electronic states (30 atoms): 20 s on one H100."]}